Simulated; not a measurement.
{"formula": "K2HfH6", "space_group": "P-62m", "property": "point defect", "of": {"defect": "interstitial K"}, "method": {"name": "HSE06 supercell at one k-point, with the atoms held where r²SCAN left them after a search in PBEsol, and corrected for its size", "program": "VASP 6.6.1, with our DFT code for the band gap and the permittivities, and pydefect 0.10.1 for the correction"}, "notes": ["Charges from +1 to −1 were calculated, in a supercell of 81 atoms whose images lie 9.8 Å apart. There, at one mean-value k-point, away from Γ, VASP relaxed seven defect structures with PBEsol, and then, with r²SCAN, the best at each charge that the defect held. A relaxation stops, often at its first step in the second functional, once it is predicted to gain under 4 meV more in the first or 8 meV in the second, and that gain is counted. One that runs out of steps may have up to 50 meV left. The size correction (after Kumagai and Oba) uses a static permittivity of 5.9 to 8.9 by axis.", "Only its likeliest places were calculated, so a lower one may have been missed. Only the nearest neighbours are listed, so longer bonds may be left out.", "The remaining notes are on the crystal's structure and ground state.", "The gap in r²SCAN is typically 20 to 30% too narrow, by our tests."], "caution": "Some of these results are doubtful; see the notes after them.", "values": {"host_band_gap_eV": 4.88, "stable_charges": null, "transition_levels": [{"charges": "+1/0", "above_valence_band_eV": 3.97, "below_conduction_band_eV": 0.91}]}, "structure": {"cell": {"a": 6.318, "c": 3.257}, "sites": [["K", "2c", "1/3", "2/3", 0], ["Hf", "1b", 0, 0, 0.5], ["H", "3f", 0.1972, 0, 0], ["H", "3g", 0.6916, 0, 0.5]], "relaxed_in": "r²SCAN", "starting_structure": "a guess, made by putting other elements into another crystal's structure, and relaxing or resizing it with learned potentials"}, "ground_state": {"method": "r²SCAN", "program": "our DFT code", "energy_above_hull_meV_per_atom": 0, "magnetic_order": "none"}, "notes_on_the_results": {"notes": ["VASP then ran HSE06 on two of the defect's structures and on the perfect cell, with the atoms held. Those are the states that were stable in r²SCAN or might become so, and the hybrid hasn't tested any other charge. The valence-band top is the perfect cell's highest level, moved by r²SCAN's step from its k-point to the true top, and the gap of 4.9 eV is HSE06's by our DFT code. These values leave out spin–orbit coupling, which narrows the ground state's gap by 0.10 eV.", "The study in r²SCAN has these doubts. A separate search, for the crystal's doping limits, found this defect lower, with a formation energy at the valence-band top of −0.62 eV at a charge of +2. So which charges are stable isn't settled, nor is any level or energy that this undercuts. The hybrid ran only on its structures, so a level beside a charge of +2 isn't settled here either.", "As the Fermi level rises through the gap, the defect's charge seems to go from +1 to 0. (+1/0) lies 3.97 eV above the valence-band top and 0.91 eV below the conduction-band bottom. No negative state was found to be stable in the gap.", "Counting from the valence-band top, the study from r²SCAN's energies, in the same gap, has (+1/0) at 3.91 eV.", "At a charge of +1, it has 4 H at 2.19 to 2.55 Å, and one H atom has moved 1.1 Å away from it. At a charge of 0, with one unpaired electron and 62% of the atoms' spin on one Hf, it has 7 H at 2.35 to 2.84 Å and 2 K at 2.80 Å, and one H atom has moved 1.6 Å away from it.", "HSE06 often makes so wide a gap too narrow, by a few tenths of an eV or, in the widest, by over 2 eV, so levels may lie further from one edge or both than is given, and one just inside the true gap may be missed."], "on_the_method": {"known_error": "This sort of defect wasn't checked systematically, but donors' levels deeper than 0.1 eV were 0.3 eV from measured ones on average, and anion vacancies' 0.5 eV."}}, "run_times": {"this_property": ["Our DFT code, r²SCAN single point (9 atoms, 112 k-points): 7 s on 4 vCPUs (Intel Xeon).", "Our DFT code, HSE06 single point with band energies (9 atoms, 54 k-points, bands at 4 k-points): 17 s on 16 vCPUs (Intel Xeon).", "Our DFT code, r²SCAN single point with band energies (9 atoms, 225 k-points, bands at 4 k-points): 13 s on 4 vCPUs (Intel Xeon).", "Our DFT code, r²SCAN DFPT Γ-point phonons, permittivity and Born charges with their ground state (9 atoms, 112 k-points, further k-points of its own for the field's response): 12 s on 16 vCPUs (Intel Xeon).", "pydefect, finite-size charge corrections, 8 runs: 2 to 3 s each on 4 vCPUs, summing to 17 s.", "Its runs, timed or not, include those on the perfect crystal, and the semilocal search for the defect's structures."]}}